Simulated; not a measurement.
{"property": "adsorption energy beyond DFT", "adsorbate": "pyridine", "adsorbate_name": "pyridine", "adsorbate_formula": "C5H5N", "surface": "α-quartz SiO₂(0001) with 9.7 geminal silanols per nm²", "series": ["Adsorption of aromatic rings on α-quartz SiO₂(0001) with 9.7 geminal silanols per nm², changing the ring", "Adsorption of pyridine on hydroxylated SiO₂, changing its form and face", "Adsorption of pyridine on α-quartz SiO₂(0001), changing how the surface is ended"], "definition": "The energy of the slab with one adsorbate, less those of the relaxed clean slab and the free adsorbate, so that a negative one means binding. It has no zero-point, thermal or spin–orbit term.", "slab": "The slab was cut from the bulk crystal, with five planes of Si. Its lowest layers are held at the bulk's places, and their cut bonds are capped with OH. Its top was annealed with the learned potential PET-MAD-S 1.6, and r²SCAN+rVV10 then chose among several forms. Its cell has 35 Si, 84 O and 28 H, and one adsorbate on one side, which is 0.70 per nm².", "structures": "A value beyond DFT is from single points on r²SCAN+rVV10's lattice and structures, and not at its own minimum. The structure with the adsorbate is the lowest found in which it stays whole, from poses that learned potentials proposed. No atom of it is within bonding distance of the surface. It accepts 1 hydrogen bond.", "methods": {"RPA": "Exact exchange and the RPA's correlation on PBEsol's orbitals, with PAW, cutoffs of 570 eV for the orbitals and 200 eV for the response, and the DFT code's own corrections for that cutoff and for the mesh. It takes the whole slab, without spin, in a cell 24 Å high, with the Γ point, and the free adsorbate in a box. rSE adds renormalised single excitations.", "CCSD(T)-corrected": "The slab's value in RPA+rSE, plus CCSD(T)'s less RPA+rSE's on the slab's atoms that lie round the adsorbate, which are cut alike from the clean slab. With H on their 11 cut bonds they make a cluster of 5 separate pieces, H8O7Si3, H4O3Si, H4OSi and 2 × H2O. CCSD(T) is MP2, extrapolated from triple- and quadruple-zeta sets with half of the counterpoise correction, plus its difference from MP2 in the smaller set, with frozen cores, frozen natural orbitals and a tolerance of 1 meV. The sets are correlation-consistent, with diffuse functions on N and O. The cluster's RPA is extrapolated like its MP2, and its functionals take the larger set.", "the functionals": "Plane-wave PAW DFT, with a dipole correction and Gaussian smearing of 0.01 eV, extrapolated to none. r²SCAN+rVV10 relaxed the slabs at a cutoff of 570 eV with the Γ point. rev-vdW-DF2, RPBE-D3, HSE06-D3 and ωB97M-V are self-consistent single points on those structures, at 510 eV (570 for ωB97M-V). D3 is the dftd3 library's, with zero damping for RPBE and Becke–Johnson damping for HSE06. The free adsorbate is in a box, at Γ, relaxed from a conformer that the learned potential OrbMol chose. The DFT code's cutoffs are the middle of a smooth edge, and its single points have its search for lower electronic states. The slab's runs have no spin, and that with the adsorbate was tested for a magnetic state."}, "known_errors": {"beyond DFT": "Against 14 measured energies of small molecules on hydroxylated silica, CCSD(T)-corrected erred by 0.43 eV (79%) on average, nearly all by binding too strongly, which missed our marks; r²SCAN+rVV10 erred by 0.51 eV (95%) in the same cases. All but one set a powder against the best site of one patch of glass, which is a hollow or a strained Si. In tests of convergence alone, a finer mesh or a higher response cutoff moved the RPA by 0.01 eV (1%) on average. A larger cluster moved the corrected value by 0.01 eV (1%). It also keeps the difference between RPA+rSE in plane waves and in Gaussians, which was 0.02 eV (2%) on average and 0.09 eV at most.", "the functionals": "Against 14 measured energies of small molecules on hydroxylated silica, r²SCAN+rVV10 failed our check. It missed them by 0.51 eV on average (95% of their mean), mostly binding too strongly, and changes between like cases by 0.30 eV (326%). The other methods' errors in the energies were 83% in rev-vdW-DF2, 78% in RPBE-D3, 101% in HSE06-D3 and 93% in ωB97M-V. All but one of those cases set a powder against the best site of a small patch of glass, which has deep hollows and strained Si. They leave out additions across a Si–O bond, by a rule made after the first results. On quartz, the one crystal, r²SCAN+rVV10's error was 5%. In 76 adsorptions of molecules on silicon and, less often, its oxide and nitride, mostly weak ones, the mean differences from our values corrected to CCSD(T) were 8% (0.05 eV) for r²SCAN+rVV10, 10% for rev-vdW-DF2, 12% for ωB97M-V, 15% for RPBE-D3 and 17% for HSE06-D3. In 70 random cases, two searches that were at least as thorough as this one differed by over 0.05 eV in five (by up to 1.2 eV, or about 50%), and in a sixth only one of them found a minimum with the molecule whole. So a lower structure is missed in a few per cent or more. In 25 cases, 1.3 to 2 times the area moved the energy by 0.02 eV on average (1%), and 0.19 at most. In 27 cases on nine crystalline faces, a slab half as thick again moved it by 0.01 eV on average (1%) and 0.08 at most, but on rutile TiO₂(110) the thickness moved it by up to 0.3 eV (12%)."}, "adsorption_energy_eV": {"CCSD(T)-corrected": -0.57, "RPA+rSE": -0.6, "RPA": -0.49, "r²SCAN+rVV10": -0.68, "rev-vdW-DF2": -0.64, "RPBE-D3": -0.59, "HSE06-D3": -0.69, "ωB97M-V": -0.62}, "agreement": "All the methods agree on the sign.", "by_how_much_each_binds_more_than_that_CCSD(T)_value_percent": {"RPA+rSE": 5, "RPA": -14, "r²SCAN+rVV10": 19, "rev-vdW-DF2": 12, "RPBE-D3": 4, "HSE06-D3": 21, "ωB97M-V": 9}, "parts_of_RPA+rSE_eV": {"without_correlation": 0.31, "RPA_correlation": -0.8, "single_excitations": -0.11}, "the_cluster": {"adsorption_energy_on_it_alone_eV": {"r²SCAN+rVV10": -0.3, "ωB97M-V": -0.23, "Hartree–Fock": 0.39, "MP2": -0.27, "RPA": -0.15, "RPA+rSE": -0.25, "CCSD(T)": -0.21}, "the_slab's_CCSD(T)_value_with_r²SCAN+rVV10_in_place_of_RPA+rSE_eV": -0.59, "whole_counterpoise_correction_of_extrapolated_MP2_eV": 0.018, "largest_T1_diagnostic": 0.012, "structure": {"about": "In Å, with z along the outward normal. The cluster's last 11 H are its caps.", "adsorbate": ["C 0.00 0.00 0.00", "C -0.28 1.35 -0.19", "C 0.62 2.12 -0.91", "N 1.75 1.62 -1.42", "C 2.02 0.32 -1.23", "C 1.17 -0.52 -0.53", "H -0.69 -0.63 0.54", "H -1.18 1.80 0.20", "H 0.43 3.16 -1.11", "H 2.95 -0.04 -1.65", "H 1.43 -1.57 -0.42"], "cluster": ["Si 1.83 0.51 -6.14", "O 2.87 1.60 -5.58", "O 1.35 -0.35 -4.85", "O 0.42 4.37 -4.88", "O 5.12 2.78 -4.94", "Si 0.11 -1.28 -4.39", "Si -0.86 3.50 -4.42", "Si 4.73 -2.87 -4.40", "Si 3.87 1.94 -4.34", "O -0.86 -0.45 -3.37", "O -1.74 4.44 -3.39", "O 3.79 -1.97 -3.40", "O 3.14 2.88 -3.25", "O 7.50 1.21 -3.38", "H -1.81 -0.66 -3.43", "H -2.69 4.26 -3.40", "H 2.83 -2.16 -3.46", "H 2.59 2.43 -2.51", "H 6.54 1.01 -3.40", "O -0.25 2.19 -3.74", "O 4.58 0.64 -3.68", "O 3.66 5.46 -3.65", "O 0.88 -2.53 -3.68", "H -0.69 1.33 -3.58", "H 4.17 -0.25 -3.60", "H 3.31 4.55 -3.45", "H 0.47 -3.40 -3.51", "H 2.49 -0.35 -7.15", "H 0.64 1.11 -6.78", "H 0.70 4.88 -5.65", "H 5.35 3.30 -5.71", "H -0.70 -1.61 -5.59", "H -1.71 3.26 -5.61", "H 3.89 -3.20 -5.59", "H 5.87 -2.03 -4.84", "H 5.40 -4.01 -3.73", "H 8.04 0.69 -3.98", "H 3.20 6.18 -4.09"]}}, "run_times": ["r²SCAN+rVV10 and ωB97M-V on capped clusters or the free adsorbate, in a quadruple-zeta basis, in the DFT code (49 atoms): 15 s on one H100.", "r²SCAN+rVV10 and ωB97M-V on capped clusters or the free adsorbate, in a quadruple-zeta basis, in the DFT code (11 atoms): 5 s on 16 vCPUs (AMD EPYC).", "MP2 on capped clusters or the adsorbate, in triple- and quadruple-zeta bases, in the DFT code (49 atoms): 222 s on one H100.", "MP2 on capped clusters or the adsorbate, in triple- and quadruple-zeta bases, in the DFT code (11 atoms): 6 s on 16 vCPUs (AMD EPYC).", "the RPA on PBEsol's orbitals, for capped clusters or the adsorbate, in triple- and quadruple-zeta bases, in the DFT code (49 atoms): 128 s on one H200.", "the RPA on PBEsol's orbitals, for capped clusters or the adsorbate, in triple- and quadruple-zeta bases, in the DFT code (11 atoms): 7 s on 16 vCPUs (AMD EPYC).", "CCSD(T) on capped clusters or the free adsorbate, in a triple-zeta basis, in the DFT code (49 atoms): 48 s on one H200.", "CCSD(T) on capped clusters or the free adsorbate, in a triple-zeta basis, in the DFT code (11 atoms): 15 s on 16 vCPUs (AMD EPYC).", "the RPA on PBEsol's orbitals, in the DFT code (158 atoms): 76 s on one H200.", "the RPA on PBEsol's orbitals, in the DFT code (147 atoms): 77 s on one H100.", "the RPA on PBEsol's orbitals, for the free adsorbate, in the DFT code (11 atoms): 29 s on one H200."]}